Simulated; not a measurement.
{"formula": "Cu6GeWS8", "space_group": "P6_3mc", "property": "piezoelectric response", "method": {"name": "r²SCAN, from the Berry phases and stresses of strained cells, the Born charges and the vibrations at Γ, at 0 K", "program": "dft", "known_error": "In our tests of r²SCAN on three crystals like wurtzite, d₃₃ was 2 to 20% from the measured one, and a soft crystal's coefficients, or those whose electrons' and atoms' parts largely cancel, can be much further off."}, "notes": ["The coefficients are the independent ones of one domain, in Voigt's notation, with x along a and y in the plane of a and b. e is for a held strain, and d for a free crystal. Both change sign in the inverted crystal.", "The values leave out spin–orbit coupling.", "The remaining notes are on the crystal's structure and ground state.", "r²SCAN puts Cu's and Ag's filled d levels too high, so such a compound's gap is typically 0.6 to 1.1 eV too narrow, and can close."], "caution": "Some of these results are doubtful; see the notes after them.", "structure": {"cell": {"a": 7.516, "c": 12.354}, "sites": [["Cu", "6c", 0.1615, 0.8385, 0], ["Cu", "6c", 0.4968, 0.5032, 0.2487], ["Ge", "2a", 0, 0, 0.2471], ["W", "2b", "1/3", "2/3", 0.8762], ["S", "2a", 0, 0, 0.429], ["S", "2b", "1/3", "2/3", 0.6938], ["S", "6c", 0.164, 0.836, 0.1851], ["S", "6c", 0.4969, 0.5031, 0.9363]], "relaxed_in": "r²SCAN", "starting_structure": "a measured one from the Crystallography Open Database"}, "values": {"largest_longitudinal_e_C_per_m2": 0.0, "largest_longitudinal_d_pC_per_N": 0.1, "largest_shear_d_pC_per_N": 0.2, "size_of_hydrostatic_d_pC_per_N": 0.2, "largest_longitudinal_g_mV_m_per_N": 1.5, "largest_thickness_coupling_k2_percent": 0.0, "largest_shear_thickness_coupling_k2_percent": 0.0, "largest_clamped_film_e31f_C_per_m2": 0.02, "largest_harvesting_figure_GPa": 0.0, "e_C_per_m2": {"e15": 0.0, "e31": -0.02, "e33": 0.0}, "d_pC_per_N": {"d15": 0.1, "d31": -0.1, "d33": 0.1}, "elastic_constants_GPa": {"C11": 104, "C12": 48.7, "C13": 42.7, "C33": 121, "C44": 25.5}}, "ground_state": {"method": "r²SCAN", "program": "dft", "energy_above_hull_meV_per_atom": 0, "magnetic_order": "none"}, "notes_on_the_results": {"notes": ["The longitudinal e is largest in size along any direction 57° from c, at 0.00 C/m². Of that, +0.08 comes from the electrons with the atoms held, and −0.08 from the atoms' shifts, to which the vibration at 345 cm⁻¹ (70% S and 30% Ge, by kinetic energy) gives −0.06.", "A plate's most nearly longitudinal thickness vibration has a coupling k² of under 0.1%, however the plate is cut. A shear thickness vibration's k² is under 0.1% in any cut.", "In a film that its substrate holds in the plane, the transverse coefficient e₃₁,f, which is the charge on its faces for a stretch in the plane, is up to 0.02 C/m² in size, with the film's normal along c. The harvesting figure e₃₁,f²/ε is under 0.1 GPa.", "In size, the largest longitudinal d is 0.1 pC/N, along c. The largest voltage coefficient g of a plate with electrodes on its faces, which is d over the free crystal's permittivity, both along its normal, is 1.5 mV m/N, along c. The largest shear coefficient of any cut is 0.2 pC/N in size, with the field along any direction 43° from c, and the shear in a plane that contains the field. The hydrostatic coefficient, which is the polarisation that an equal pressure on all sides gives, is 0.2 pC/N in size. For a field along the polar axis, in whichever sense gives the larger result, the least of the three principal strain coefficients is −0.1 pC/N. That is no further from zero than its error of 0.8 pC/N, so its sign isn't settled.", "No total e here reaches 0.1 C/m², and two programs' values can differ by 0.02 C/m², so e and the figures that follow from it are rough."]}, "run_times": {"this_property": ["r²SCAN DFPT Γ-point phonons, permittivity and Born charges with their ground state (32 atoms, 48 k-points, further k-points of its own for the field's response): 6.5 min on 16 vCPUs (Intel Xeon).", "r²SCAN single point with Berry-phase polarisation, 3 runs (32 atoms, 75 k-points): 68 to 91 s each on 4 vCPUs (Intel Xeon), summing to 4.1 min.", "r²SCAN single point with Berry-phase polarisation, 2 runs (32 atoms, 75 k-points): 66 to 76 s each on 16 vCPUs (Intel Xeon).", "Together these used 2.6 vCPU-hours."]}}